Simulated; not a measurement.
{"formula": "Cu3Au2Zn2", "space_group": "C2/m", "property": "optical response and colour of a metal", "method": {"name": "r²SCAN", "program": "dft", "known_error": "In our tests on 21 metals, its reflectance near 633 nm missed the measured one by 4 percentage points in the median, but by 19 to 28 in copper, TiN and AuAl₂, and in an earlier test by 38 in VN."}, "notes": ["The spectrum is that of independent particles, without local fields or spin–orbit coupling. The free electrons' damping isn't calculated, but taken as 0.1 eV. The transitions between bands are smeared by 0.1 eV, and their lifetimes, which would smooth peaks and dips, are left out.", "A reflectance is a flat surface's at normal incidence, and the colour is that of its mirror reflection in daylight. They and ε are means over polarisations. The film is free-standing and has that mean ε, and the sunlight is AM1.5G. The sphere is far smaller than the wavelength, and a value for a range is a mean over photon energy.", "r²SCAN puts the filled d bands of Cu and Au too high, so any transitions from them begin too low, in a true metal by some tenths of an eV.", "The lowest plasmon is taken as the first energy at which ε₁ rises through zero with an ε₂ under 2, or under 5 if that zero is sharp."], "structure": {"cell": {"a": 12.335, "b": 2.743, "c": 6.569, "beta": 118.44}, "sites": [["Cu", "2a", 0, 0, 0], ["Cu", "4i", 0.3015, 0, 0.7228], ["Au", "4i", 0.3646, 0, 0.1782], ["Zn", "4i", 0.0815, 0, 0.4237]], "relaxed_in": "r²SCAN", "starting_structure": "a calculated one from the Alexandria database"}, "values": {"unscreened_plasma_energy_of_free_electrons_eV": 7.58, "least_unscreened_plasma_energy_over_polarisations_eV": 7.46, "polarisation_of_plasmon_and_onset": "none, as they are those of the mean ε", "lowest_plasmon_eV": null, "interband_onset_eV": null, "reflectance_percent": {"450 nm": 50, "550 nm": 72, "633 nm": 82, "650 nm": 84}, "permittivity_at_633_nm": {"ε1": -16, "ε2": 6.9}, "interband_ε2": {"0.5 eV": 101, "0.75 eV": 60, "1 eV": 28, "1.25 eV": 16, "1.5 eV": 11, "2 eV": 6.1, "3 eV": 7.7, "5 eV": 5.1}, "plasmonic_quality_−ε1/ε2_at_633_nm": 2.3, "colour_CIELAB": {"L*": 88, "a*": 0, "b*": 18, "C*": 18}, "sunlight_absorbed_by_an_opaque_piece_percent": 21, "daylight_through_a_10_nm_film_percent": 43, "width_of_hyperbolic_range_eV": 0.0, "absorption_of_a_small_sphere_in_water_um2_per_um3": {"400 to 700 nm": 27, "700 to 1350 nm": 1.8}, "mean_interband_ε2_from_800_to_2500_nm": 38}, "ground_state": {"method": "r²SCAN", "program": "dft", "energy_above_hull_meV_per_atom": 75, "magnetic_order": "none"}, "notes_on_the_results": {"notes": ["The free electrons' plasma energy is 7.58 eV (7.8 at 7° from a, 7.5 along b and 7.5 nearly perpendicular to the ab plane). The mean ε₁ first rises through zero at 10.86 eV, but with an ε₂ of 2.2 that is too damped to count as a plasmon. With such a loss a zero counts only if its width is under a fifth of its energy, and this one's width is more than that energy. The mean ε has no plasmon up to 23 eV.", "Up to 8 eV, the mean ε₂ of the transitions between bands has a local peak of 8.4 at 3.6 eV. It is already over 1 at 0.3 eV, the lowest energy that is looked at, so no onset is given.", "At 633 nm, by axis, ε is −18 + 5.6i nearly perpendicular to the bc plane, −18 + 7.3i at 7° from c and −12 + 7.7i along b. Depending on the polarisation, the reflectance runs from 75 to 88%, a contrast of 13 points.", "The absorption of a small sphere of it in water has no strong, clear peak between 0.5 and 5 eV, but rises to 96 μm² per μm³ by 5 eV. The sphere's plasmon needs ε₁ near −3.5 and a small ε₂.", "The remaining notes are on the crystal's structure and ground state.", "The crystal's relaxation began in space group P-1 with 7 atoms in the primitive cell, and ended within 0.03 Å of the higher symmetry of space group C2/m."]}, "run_times": {"this_property": ["r²SCAN single point with independent-particle optics (7 atoms, 672 k-points, 336-point k-mesh for the optics, 93 bands, k·p interpolation between the k-points): 45 s on 16 vCPUs (AMD EPYC)."]}}